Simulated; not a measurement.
{"formula": "FeNiZn2", "space_group": "P4/mmm", "property": "magnetic ground state among collinear orders", "method": {"name": "r²SCAN", "program": "dft", "known_error": "On metals of V to Ni other than oxides and halides in our tests, it told rightly whether a magnet has a net moment or is an antiferromagnet in 82 of 96, made strong magnets' net moments 14% too large on average, and gave moments to 13 of 22 that have no magnetic order. Its competing phases and elements may have used any of our builds. Put on one zero, their energies agreed within 0.13 meV per atom in nine of ten, but about one magnetic run in fifty ended in another state."}, "notes": ["The moments are spins alone, and a site's is that within a sphere whose radius is about 0.4 of its atom's shortest bond.", "Moments that are too large can reverse the polarisation's sign, as they do in iron.", "r²SCAN puts the magnetic metals Cr, Fe and Co too low in energy beside many of their compounds, so one that has been made can seem unstable, most of all where that element is among its competing phases.", "In our tests r²SCAN made most magnetic metals' net moments too large, a few by over half. A weak moment can be several times too large, and even a large one may not be real."], "caution": "Some of these results are doubtful; see the notes after them.", "structure": {"cell": {"a": 2.613, "c": 7.096}, "sites": [["Fe", "1a", 0, 0, 0], ["Ni", "1b", 0, 0, 0.5], ["Zn", "2h", 0.5, 0.5, 0.264]], "relaxed_in": "r²SCAN", "starting_structure": "a calculated one from the Alexandria database"}, "values": {"magnetic_order": "ferromagnetic", "kind_of_order_is_decided_in_this_method": false, "net_moment_μB_per_formula_unit": 2.52, "magnetisation_T": 0.61, "site_moments_μB": {"Fe": 2.8, "Ni": -0.11, "Zn": -0.03}, "spin_polarisation_at_fermi_level_percent": -28, "list_of_orders": [{"order": "parallel spins", "energy_meV_per_magnetic_atom": 0}, {"order": "spins opposed in none of the Fe–Fe pairs at 2.61 Å, none at 3.69 Å and all at 7.13 Å", "energy_meV_per_magnetic_atom": 2.2}, {"order": "spins opposed in 1/4 of the Fe–Fe pairs at 2.61 Å, half at 3.69 Å and none at 7.13 Å", "energy_meV_per_magnetic_atom": 128}, {"order": "spins opposed in half of the Fe–Fe pairs at 2.61 Å, half at 3.69 Å and none at 7.13 Å", "energy_meV_per_magnetic_atom": 203}, {"order": "spins opposed in all of the Fe–Fe pairs at 2.61 Å, none at 3.69 Å and none at 7.13 Å", "energy_meV_per_magnetic_atom": 435}]}, "ground_state": {"method": "r²SCAN", "program": "dft", "energy_above_hull_meV_per_atom": 57}, "notes_on_the_results": {"notes": ["By their coarse meshes of k-points, the list's energies can be several meV off.", "The polarisation is averaged over about 0.1 eV, and is negative since it favours the minority spin.", "The magnetic order is undecided, since the lowest states are too close to rank with confidence. One of them has opposed spins and no net moment, and the values are for another.", "This is the lowest state found from ten collinear starts. The list's distances and energies, per Fe, are from rougher runs with fewer k-points, on the structure relaxed from parallel spins. With the two compared states relaxed and with the full k-points, the best other state lies 1.3 meV per Fe higher. The list leaves out further states, from +268 up."]}}